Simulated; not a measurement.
{"formula": "ZnIn3Ga3Ge2", "space_group": "P-62m", "property": "relaxed structure and formation energy", "method": {"name": "r²SCAN", "program": "dft", "known_error": "On alloys and other crystals with few anions or none in our tests, it missed measured formation enthalpies by 0.05 eV per atom and volumes by 1.5% on average. Its competing phases and elements may have used any of our builds. Put on one zero, their energies agreed within 0.13 meV per atom in nine of ten, but about one magnetic run in fifty ended in another state."}, "notes": ["A learned potential took the relaxation's first steps, and DFT finished it. No distortion of lower symmetry was looked for, except any that an order of spins or orbitals brings, so the crystal may be unstable against one.", "The hull is built from a list of measured and predicted phases of these elements, in the same method. Most of those were relaxed by a learned potential and then loosely by DFT, which in a few left the potential's cell as it was.", "The states at the Fermi level are averaged over about 0.1 eV.", "Our list of phases has no other structure of this formula, so none was compared."], "values": {"formation_energy_eV_per_atom": 0.129, "energy_above_hull_meV_per_atom": 133, "cohesive_energy_eV_per_atom": 2.64, "band_gap_eV": 0.0, "states_at_fermi_level_per_eV_per_atom": 0.39, "unenhanced_sommerfeld_coefficient_mJ_per_K2_per_mol_of_atoms": 0.91, "density_g_per_cm3": 6.8, "volume_Å3_per_atom": 20.74, "magnetic_order": "none", "dimensions_of_bonding": 3, "is_polar": false, "nearest_neighbours_Å": {"Ga–Ge": 2.73, "Zn–Ga": 2.76, "Zn–In": 2.85}, "neighbours": {"Zn": "6 Ga at 2.76 Å and 3 In at 2.85 Å", "In": "1 Zn at 2.85 Å, 4 Ge at 3.04 Å and 6 Ga (4 at 3.27 and 2 at 3.28 Å)", "Ga": "2 Ge at 2.73 Å, 2 Zn at 2.76 Å, 2 Ga at 3.07 Å and 6 In (4 at 3.27 and 2 at 3.28 Å) [distorted cuboctahedron]", "Ge": "3 Ga at 2.73 Å and 6 In at 3.04 Å"}, "shortest_distances_of_other_pairs_Å": {"In–In": 3.77}, "lowest_mixture_of_other_formulas": [{"formula": "ZnIn2", "space_group": "Fm-3m", "share_of_atoms": 0.333, "formation_energy_eV_per_atom": -0.011, "structure_is_from": "Alexandria"}, {"formula": "Ga", "share_of_atoms": 0.333}, {"formula": "Ge", "share_of_atoms": 0.222}, {"formula": "In", "share_of_atoms": 0.111}], "energy_above_that_mixture_meV_per_atom": 133}, "structure": {"cell": {"a": 7.127, "c": 4.244}, "sites": [["Zn", "1a", 0, 0, 0], ["In", "3f", 0.3998, 0, 0], ["Ga", "3g", 0.7516, 0, 0.5], ["Ge", "2d", "1/3", "2/3", 0.5]], "relaxed_in": "r²SCAN", "before_relaxation": {"source": "a calculated one from the Alexandria database", "space_group": "P-62m", "cell": {"a": 7.36, "c": 4.143}, "sites": [["Zn", "1a", 0, 0, 0], ["In", "3f", 0.3999, 0, 0], ["Ga", "3g", 0.7446, 0, 0.5], ["Ge", "2d", "1/3", "2/3", 0.5]]}}, "notes_on_the_results": {"notes": ["The formation energy is relative to hcp Zn, tetragonal In, α-Ga and diamond Ge.", "No moments survive from a start with parallel spins."]}, "run_times": {"relaxation_and_ground_state": ["The learned potential PET-MAD, first guess at the structure, which DFT may not use (9 atoms): 15 s on 4 vCPUs (AMD EPYC).", "r²SCAN single point, 4 runs (9 atoms): from 18 s (225 k-points, light settings) to 38 s (588 k-points) on 4 vCPUs (Intel Xeon), summing to 1.8 min.", "r²SCAN relaxation (9 atoms, 243 k-points, 7 steps): 55 s on 4 vCPUs (Intel Xeon).", "r²SCAN relaxation (9 atoms, 588 k-points, 7 steps): 8 s on 16 vCPUs (AMD EPYC).", "r²SCAN single point with band energies (9 atoms, 324 k-points, bands at 120 k-points): 24 s on 16 vCPUs (Intel Xeon).", "Together these used 20 vCPU-minutes."]}}